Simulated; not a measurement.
{"formula": "Zr2RhAu", "space_group": "Amm2", "property": "orbital make-up of the electronic states", "method": {"name": "r²SCAN, with Löwdin's projections of the states", "program": "our DFT code", "known_error": "In our tests on 61 crystals, our DFT code and VASP agreed within 0.05 eV on a centre and 1 point on a share nine times in ten, but another choice of orbitals often changes a share by 10 to 60% of itself, and typically moves a centre by 0.1 eV, or by 0.3 for an early metal's d and 0.7 for a metal's p."}, "notes": ["Our DFT code projects the states on free atoms' orbitals, made orthogonal by Löwdin's method, and our own script averages over energy, so counts and shares are approximate.", "A shell's centre is the mean energy of the middle 80% of its filled states, over all its element's atoms, and its marks are the means around their 10% and 90% points. Its count includes its share of the bonds, so a formally empty shell has one too.", "Energies are from the Fermi level, and states are counted down to −12 eV, or −17 for Zr 4d. A shell may have gaps between its marks, so its centre is a mean and needn't be a level. Weight in a distant band can pull a mark far out, and the centre too.", "Densities of states are of both spins, and are converged to about 5%, except beside narrow peaks and in dips. Those at the Fermi level are averaged over about 0.1 eV, so beside a steep edge they take in its tail.", "The rest of the states lies in shells that aren't named, such as most elements' outer s, or in no orbital, as between the atoms. Most metals' empty p shells aren't projected on, so their neighbours' counts and shares take in part of that weight.", "These states are calculated without spin–orbit coupling, which would split Au 5d."], "structure": {"cell": {"a": 4.335, "b": 3.403, "c": 10.448}, "sites": [["Zr", "2a", 0, 0, 0], ["Zr", "2b", 0.5, 0, 0.2884], ["Rh", "2a", 0, 0, 0.7445], ["Au", "2b", 0.5, 0, 0.5613]], "relaxed_in": "r²SCAN", "starting_structure": "a calculated one from the Alexandria database"}, "values": {"filled_shells": {"Zr 4d": {"electrons_per_atom": 3.0, "centre_eV": -2.42, "lower_mark_eV": -5.9, "upper_mark_eV": -0.4}, "Rh 4d": {"electrons_per_atom": 8.3, "centre_eV": -2.89, "lower_mark_eV": -4.2, "upper_mark_eV": -1.8}, "Au 5d": {"electrons_per_atom": 9.4, "centre_eV": -5.91, "lower_mark_eV": -6.4, "upper_mark_eV": -4.4}}, "states_at_the_fermi_level_per_eV_per_atom": 0.66, "mean_states_per_eV_per_atom_in_ranges_from_the_fermi_level": {"−1.5 to 0 eV": 0.65, "−0.3 to 0 eV": 0.5, "0 to 0.3 eV": 0.64, "0 to 1.5 eV": 0.91}, "shares_at_the_fermi_level_percent": {"Zr 4d": 62, "Rh 4d": 10, "Au 5d": 3, "the rest": 25}, "states_at_the_fermi_level_per_eV_per_atom_of_its_element": {"Zr 4d": 0.82, "Rh 4d": 0.25, "Au 5d": 0.082}}, "ground_state": {"method": "r²SCAN", "program": "our DFT code", "energy_above_hull_meV_per_atom": 6, "magnetic_order": "none"}, "notes_on_the_results": {"notes": ["Within 1.5 eV of the Fermi level the density of states, per eV and atom and averaged over about 0.1 eV, is highest (1.24) at +1.30 eV. Within 1.5 eV of the Fermi level it is lowest (0.31) at the lower end of that range."]}, "run_times": {"this_property": ["Our DFT code, r²SCAN single point with density of states (4 atoms, 968 k-points, 6,000-point k-mesh for the density of states): 24 s on 16 vCPUs (AMD EPYC)."]}}